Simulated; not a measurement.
{"formula": "ErNiGe", "space_group": "Pnma", "property": "electric field gradients and quadrupole couplings", "method": {"name": "r²SCAN", "program": "our DFT code", "known_error": "In our tests on 74 crystals, 83 quadrupole couplings of various elements lay typically 10% from the measured ones, and within 25% four times in five, though small ones can be far off."}, "notes": ["The gradients are for atoms at rest. Vzz is the tensor's principal value of largest size. A coupling is the size of eQVzz/h, for the isotope's tabulated quadrupole moment Q (Stone, IAEA, INDC(NDS)-0833, 2021).", "The gradient at Ni is less sure than the known error says. In our repeats of gradients over 0.3 × 10²¹ V/m² that passed our other checks, our DFT code's and VASP's sizes differed by over a quarter at 17 of 48 sites of Ni and 12 of 44 of Ir, against 4% of all others.", "In our tests on five metals of lanthanides with 4f in the core, each relaxed in both codes, our DFT code's and VASP's gradients at atoms other than the lanthanide and Pt differed by up to a quarter, and small ones and their asymmetries by more.", "Any hyperfine field from the 4f moments of Er is left out.", "The remaining notes are on the crystal's structure and ground state.", "Er is calculated as trivalent, with its 4f electrons held in the core, so their moment and levels are left out. Its PAW file is pslibrary's, regenerated with an added f projector that was set by agreement with VASP."], "caution": "Some of these results are doubtful; see the notes after them.", "values": {"sites": {"Er": {"Vzz_1e21_V_per_m2": null}, "Ni": {"Vzz_1e21_V_per_m2": 3.09, "asymmetry": 0.76, "isotope": "61Ni", "quadrupole_coupling_size_MHz": 12.1, "highest_NQR_line_MHz": 6.61}, "Ge": {"Vzz_1e21_V_per_m2": 6.63, "asymmetry": 0.27, "Vzz_axis": "towards a neighbouring Ni", "isotope": "73Ge", "quadrupole_coupling_size_MHz": 31.4, "highest_NQR_line_MHz": 5.21}}}, "structure": {"cell": {"a": 6.819, "b": 4.176, "c": 7.194}, "sites": [["Er", "4c", 0.0078, 0.25, 0.2075], ["Ni", "4c", 0.3085, 0.25, 0.9191], ["Ge", "4c", 0.1985, 0.25, 0.5893]], "relaxed_in": "r²SCAN", "starting_structure": "a calculated one from the Materials Project"}, "ground_state": {"method": "r²SCAN", "program": "our DFT code", "energy_above_hull_meV_per_atom": 0, "magnetic_order_without_4f_moments": "none"}, "notes_on_the_results": {"notes": ["In 10²¹ V/m², Vzz comes out as +3.32 (asymmetry 0.84) at Er. That isn't given as a value, since the 4f electrons are frozen as a round shell, which leaves out their own gradient.", "By Löwdin's projections, Ge's p orbital along the axis of Vzz holds 1.06 electrons, and the two across it 1.13 each on average. These counts move charge from anions to cations, so they compare only between sites with like neighbours, and to about 0.03 electron. In our tests an imbalance of under 0.2 electron followed the gradient poorly.", "At Ni, a coarser mesh of k-points may change the gradient by up to a quarter, or by 0.04 × 10²¹ V/m² where it is small.", "Where the asymmetry is near 1, Vzz's sign and axis say little.", "The remaining notes are on the crystal's structure and ground state.", "Learned potentials relaxed some other structures of this formula and put them higher, and DFT didn't calculate them, so one may still be lower."]}, "run_times": {"this_property": ["Our DFT code, r²SCAN single point with electric field gradients, 2 runs (12 atoms): 16 s (450 k-points) and 28 s (924 k-points) on 16 vCPUs (AMD EPYC).", "Our DFT code, r²SCAN single point (12 atoms, 450 k-points): 17 s on 16 vCPUs (AMD EPYC).", "Together these used 16 vCPU-minutes."]}}